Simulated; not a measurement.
{"step": "MoNCl3* → MoNCl2* + Cl*", "face": "β-Mo₂N(001)", "about": "Part of a network of reactions for the thermal atomic layer deposition of Mo2N on itself. The slab was cut from the crystal at rev-vdW-DF2's lattice (a = 4.244, c = 7.987 Å), and is 10.3 Å thick, with its lowest 67% of atoms held and Mo and N outermost. In rev-vdW-DF2 it had the lowest surface energy of 12 endings with the film's own formula, of 8 low-index faces that aren't polar, each in its smallest cell. In rev-vdW-DF2's tests of this slab with Cl, CO and an adatom, a finer k-mesh than the energies' moved an energy of adsorption by up to 0.03 eV (1.3%), a wider cell (where the site was the same) by 0.01 eV (0.4%), and more held layers by 0.01 eV (0.6%), where the percentages are of those energies' mean size. In rev-vdW-DF2 3.5% of the bulk crystal's phonon modes are imaginary, down to 125i cm⁻¹, so it may distort, though this slab didn't. By that functional's static energies this ending would take up more N wherever the film is stable, so a lone fragment here binds to a face that would probably be partly covered. Vibrations are taken on a rigid slab, so by the reduced mass the stretch of a bond to one of its N, other than H's, can be a quarter or more too low. The film is taken to be this form of the crystal, though it may grow in another, or be amorphous.", "method": "Plane-wave PAW DFT in our DFT code. rev-vdW-DF2 made the structures and vibrations, from starts that learned potentials proposed, and r²SCAN+rVV10, optB88-vdW and RPBE are single points on those structures. optB88-vdW is close kin to rev-vdW-DF2, so their agreement shows little, and RPBE has no dispersion, so it binds large fragments too weakly. A star marks what is adsorbed. Each fragment is alone in its cell on a clean face, where a film that grows is crowded and rough. Energies are electronic, with no zero-point energy unless they say so. The slab is Mo72N36, with its lowest 72 atoms held, in a cell of 1.08 nm² by 25 Å, with a dipole correction. Its k-mesh is 2×2 shifted for structures and 3×3 shifted for energies, which are extrapolated from a Gaussian smearing of 0.2 eV. Each energy had a search for lower electronic states. rev-vdW-DF2's also tested for a magnet, and the other methods have spin only where it found one. Wavenumbers are with the slab held still, so by the reduced mass the stretch of a bond to one of its atoms is too low, by up to about half where that atom is much the lighter. Reactants and products are each at their lowest found, and apart, from runs that aren't among those timed here. Atoms count as bonded within 1.22 times the sum of their covalent radii plus 0.1 Å, and hollows of different stacking aren't told apart.", "search": "The learned potential PET-MAD began 18 scans and 40 guesses with the bonds half made, and refined the lowest, which it also tried at 24 other places. Another learned potential climbed from 32 copies of the lowest tops. DFT tried 2 of the lowest paths, and a lower one may exist. Moves between sites and conformers are taken to be faster than the step. One calculator jumped between all these structures, which is the likely cause of any warning on its trajectory's energy.", "known_errors": ["Against 15 barriers of small molecules on Ru, Rh, Ir and NiAl, derived from measurements (three are those of functionals that match molecular beams, one of them RPBE), the mean absolute error was 0.41 eV (46% of the mean size) in rev-vdW-DF2, 0.50 (55%) in r²SCAN+rVV10, 0.35 (39%) in optB88-vdW and 0.16 (18%) in RPBE. On average rev-vdW-DF2 put the 7 from the gas 0.56 eV (77%) too low, the 5 splittings on the surface 0.29 eV (31%) too low and the 3 recombinations 0.28 eV (22%) too high. In rev-vdW-DF2, 29 differences between them of over 0.2 eV (0.87 on average) were 58% off, and 86% had the right sign. So rev-vdW-DF2 missed our pass mark (0.2 eV and 25%, with differences under 50% off and 85% right in sign). RPBE met it. Trends between faces are barely tested. No measured case had a halogen, a precursor or a large ligand, or was on Mo or a silicide.", "In all 26 whole reactions that were checked against tabulated enthalpies (of metal halides, carbonyls and RuO₄), all four methods put the way from the gaseous precursor to the film too far uphill, by a mean 1.6 to 1.9 eV a molecule (47% to 57% of the mean size). Their spread doesn't show this error, and how it's shared among the steps is unknown.", "A random 162 steps were searched again on PET-MAD alone, about three times as hard and from another seed. In rev-vdW-DF2 its top was over 0.1 eV lower (about 14% of a typical barrier) in 24, and that much higher in 11. Only 10 of the lower ones were converged saddles that lead to the products, and those were at most 0.5 eV lower.", "As a test of the program alone, VASP made r²SCAN+rVV10 single points on the same structures for 1099 steps of smaller fragments without spin. Its barriers differed from our DFT code's by a mean 0.004 eV (0.6% of their mean size), and by at most 0.03."], "outcome": "The top is a saddle that was converged on DFT's forces, with a negative curvature along its mode. DFT relaxations from its two sides gave the structures before and after it. Those could stop at 0.05 eV/Å, so either may be a shelf and no true minimum.", "top_above_the_reactants_eV": {"rev-vdW-DF2": 0.19, "r²SCAN+rVV10": 0.19, "optB88-vdW": 0.18, "RPBE": 0.18, "range": "0.01 eV, 5% of their mean size (0.01 eV without RPBE)"}, "reaction_energy_eV": {"rev-vdW-DF2": 0.15, "r²SCAN+rVV10": 0.2, "optB88-vdW": 0.15, "RPBE": 0.12, "range": "0.08 eV, 52% of their mean size (0.05 eV without RPBE)", "signs": "agree"}, "rates": {"about": "By transition-state theory, at kT/h over the highest in free energy of the top and the two sides, with no tunnelling, diffusion or count of equivalent paths. Where two fragments meet, a constant is per site, and is to be multiplied by both coverages. The adsorbate's atoms vibrate harmonically on a rigid slab, with imaginary modes and those under 50 cm⁻¹ raised to that, which understates the entropy of what is loosely bound.", "°C": [200, 300, 400], "forward": {"rev-vdW-DF2_zero_point_change_to_the_top_eV": -0.01, "rev-vdW-DF2_prefactor_over_the_top_at_300_°C_per_s": "6.3e+12", "log10_rate_constant_per_s": {"rev-vdW-DF2": [10.8, 11.2, 11.5], "r²SCAN+rVV10": [10.9, 11.2, 11.5], "optB88-vdW": [11.0, 11.3, 11.6], "RPBE": [11.0, 11.3, 11.6], "range": [0.2, 0.1, 0.1], "range_without_RPBE": [0.2, 0.1, 0.1]}}, "backward": {"rev-vdW-DF2_zero_point_change_to_the_top_eV": 0.0, "rev-vdW-DF2_prefactor_over_the_top_at_300_°C_per_s": "1.8e+12", "log10_rate_constant_per_s": {"rev-vdW-DF2": [11.9, 11.9, 12.0], "r²SCAN+rVV10": [12.3, 12.3, 12.3], "optB88-vdW": [12.0, 12.0, 12.1], "RPBE": [11.6, 11.7, 11.8], "range": [0.7, 0.6, 0.5], "range_without_RPBE": [0.4, 0.4, 0.3]}}}, "in_rev-vdW-DF2": {"apart": {"MoNCl3*": "Mo to 4 Mo; Cl to 1 Mo (×3); N to 1 Mo", "MoNCl2*": "Mo to 4 Mo; Cl to 1 Mo (×2); N to 1 Mo", "Cl*": "Cl to 2 Mo"}, "along_the_path": {"before": {"eV_against_the_top_on_the_structures_mesh": -0.2, "parting_Mo1–Cl4_Å": 2.63, "bonded": "Mo to 4 Mo; Cl to 1 Mo (×3); N to 1 Mo"}, "top": {"eV_against_the_top_on_the_structures_mesh": 0.0, "parting_Mo1–Cl4_Å": 3.34, "bonded": "Mo to 4 Mo; Cl to 1 Mo (×3); N to 1 Mo"}, "after": {"eV_against_the_top_on_the_structures_mesh": -0.08, "parting_Mo1–Cl4_Å": 3.9, "bonded": "Mo to 4 Mo; Cl to 1 Mo (×2); Cl to 2 Mo; N to 1 Mo"}}, "at_the_top": {"bonds_to_the_slab_Å": {"Mo1–Mo(s)": [2.77, 2.87, 2.9, 3.16], "Cl2–Mo(s)": [2.49], "Cl3–Mo(s)": [2.5], "Cl4–Mo(s)": [2.47], "N5–Mo(s)": [2.05]}, "own_bonds_Å": {"Mo1–Cl2": 2.41, "Mo1–Cl3": 2.4, "Mo1–N5": 1.72}, "bader_charge_e": -1.49, "bader_charges_e": {"Mo1": 1.18, "Cl2": -0.56, "Cl3": -0.57, "Cl4": -0.61, "N5": -0.92}, "work_function_eV": {"clean": 4.15, "with_it": 4.6}, "d_band_centre_of_the_bonded_atoms_when_clean_eV": -0.3, "largest_move_of_a_slab_atom_Å": 0.21, "wavenumbers_cm-1": "74i 79 91 95 111 133 169 201 204 243 287 310 332 445 877", "structure_Å": "Mo1 0.00 0.00 1.81; Cl2 -1.40 1.91 2.24; Cl3 1.93 -1.36 2.28; Cl4 2.17 2.53 1.92; N5 -1.20 -1.24 1.81; Mo(s) 1.67 1.64 -0.32; Mo(s) -1.31 -1.35 -0.23; Mo(s) -1.32 1.55 -0.22; Mo(s) 1.63 -1.32 -0.20"}}, "run_times": ["a search for a fragment's poses with the learned potential PET-MAD (113 atoms): 906 s on 16 vCPUs (Intel Xeon).", "a search for a step's saddles with the learned potential PET-MAD (113 atoms): 567 s on 16 vCPUs (Intel Xeon).", "rev-vdW-DF2 search for a saddle and its ends in our DFT code, with the learned potential PET-MAD choosing the steps (113 atoms): 965 s on 16 vCPUs (AMD EPYC).", "rev-vdW-DF2 relaxation of a slab in our DFT code (108 atoms): 56 s on 16 vCPUs (AMD EPYC).", "rev-vdW-DF2 single point on a slab in our DFT code, with a search for lower electronic states, 3 runs (108 to 113 atoms): 35 to 619 s each on 16 vCPUs (AMD EPYC, Intel Xeon).", "r²SCAN+rVV10 single point on a slab in our DFT code, with a search for lower electronic states, 2 runs (108 to 113 atoms): 332 to 781 s each on 16 vCPUs (Intel Xeon).", "optB88-vdW single point on a slab in our DFT code, with a search for lower electronic states, 2 runs (108 to 113 atoms): 96 to 247 s each on 16 vCPUs (AMD EPYC, Intel Xeon).", "RPBE single point on a slab in our DFT code, with a search for lower electronic states, 2 runs (108 to 113 atoms): 95 to 180 s each on 16 vCPUs (Intel Xeon).", "searches for saddles and their ends with a learned potential, and not DFT (113 atoms): 13 s on one shared H100.", "rev-vdW-DF2 force constants of an adsorbate by finite differences in our DFT code (113 atoms): 1,486 s on 16 vCPUs (Intel Xeon)."]}